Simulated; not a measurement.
{"formula": "C9H20Cl2O4Ti", "space_group": "P-1", "property": "spin–orbit splittings at the band edges", "method": {"name": "r²SCAN with spin–orbit coupling", "program": "dft", "known_error": "In our tests on 11 semiconductors with no atom heavier than tellurium, r²SCAN's split-off energies were typically 5% under the measured ones (in Carrier and Wei, arXiv:cond-mat/0403409), while its gaps are usually too narrow, and its spin splittings have had only one test against measurement (Sakano et al., arXiv:1205.3005)."}, "notes": ["The bands, and so the gap, were made self-consistent with spin–orbit coupling, with no atom moved.", "The crystal has an inversion, which with time reversal keeps every level twofold, so no band's spins are split.", "Coordinates of k are in the reciprocal axes of the conventional cell.", "The remaining notes are on the crystal's structure and ground state.", "In a crystal of molecules, the gap in r²SCAN+rVV10 was typically 35 to 45% narrower than by G₀W₀ in our tests."], "values": {"r²SCAN_gap_without_the_coupling_eV": 2.98, "r²SCAN_gap_with_the_coupling_eV": 2.98, "valence_top_at": "zone-boundary point k = (0, 0, 0.5)", "conduction_bottom_at": "near k = (0.42, 0, −0.33)", "valence_spin_splitting_meV": 0, "valence_spin_splitting_coefficient_α_eV_Å": 0, "conduction_spin_splitting_meV": 0, "conduction_spin_splitting_coefficient_α_eV_Å": 0}, "structure": {"cell": {"a": 7.694, "b": 9.483, "c": 10.407, "alpha": 71.59, "beta": 81.88, "gamma": 68.04}, "sites": [["Ti", "2i", 0.0789, 0.1215, 0.3911], ["H", "2i", 0.0744, 0.7156, 0.3736], ["H", "2i", 0.082, 0.1267, 0.9186], ["H", "2i", 0.0697, 0.6298, 0.9641], ["H", "2i", 0.1203, 0.8868, 0.8835], ["H", "2i", 0.1395, 0.8639, 0.2435], ["H", "2i", 0.1242, 0.2843, 0.7887], ["H", "2i", 0.1478, 0.4724, 0.1137], ["H", "2i", 0.2492, 0.7061, 0.7461], ["H", "2i", 0.2517, 0.3809, 0.9039], ["H", "2i", 0.2646, 0.6103, 0.0505], ["H", "2i", 0.2759, 0.2444, 0.5809], ["H", "2i", 0.3142, 0.1117, 0.8633], ["H", "2i", 0.3548, 0.85, 0.8174], ["H", "2i", 0.3371, 0.4968, 0.4527], ["H", "2i", 0.3555, 0.3783, 0.3467], ["H", "2i", 0.3752, 0.6451, 0.2128], ["H", "2i", 0.4411, 0.0481, 0.6383], ["H", "2i", 0.4439, 0.3501, 0.9986], ["H", "2i", 0.4215, 0.3999, 0.698], ["H", "2i", 0.4492, 0.6588, 0.5587], ["C", "2i", 0.042, 0.8434, 0.3285], ["C", "2i", 0.1583, 0.0807, 0.7222], ["C", "2i", 0.1703, 0.1554, 0.8296], ["C", "2i", 0.2069, 0.9039, 0.7907], ["C", "2i", 0.1936, 0.5451, 0.0214], ["C", "2i", 0.2965, 0.1177, 0.607], ["C", "2i", 0.3242, 0.4409, 0.9392], ["C", "2i", 0.4312, 0.434, 0.3839], ["C", "2i", 0.4947, 0.5479, 0.2676], ["O", "2i", 0.0728, 0.9052, 0.4288], ["O", "2i", 0.1757, 0.8215, 0.7066], ["O", "2i", 0.2688, 0.0869, 0.4894], ["O", "2i", 0.394, 0.5376, 0.8243], ["Cl", "2i", 0.0324, 0.6049, 0.6424], ["Cl", "2i", 0.2453, 0.111, 0.1885]], "relaxed_in": "r²SCAN+rVV10", "starting_structure": "a measured one from the Crystallography Open Database"}, "ground_state": {"method": "r²SCAN+rVV10", "program": "dft", "energy_above_hull_meV_per_atom": 107, "magnetic_order": "none"}, "notes_on_the_results": {"notes": ["Without the coupling, neither edge is a threefold level that lies clear of the other bands, so no split-off energy is given.", "The remaining notes are on the crystal's structure and ground state.", "Its volume ends 5% smaller than in the measured structure from which it began. The calculation leaves out thermal and zero-point expansion."]}, "run_times": {"this_property": ["r²SCAN single point, 2 runs (72 atoms): 9 s (18 k-points) and 55 s (60 k-points) on 16 vCPUs.", "r²SCAN single point with band energies, 2 runs (72 atoms, 18 k-points): 12 s (bands at 22 k-points) and 20 s (bands at 66 k-points) on 16 vCPUs (AMD EPYC).", "r²SCAN+SOC single point with band energies (72 atoms, 18 k-points, with a search for the band edges over many further k-points): 30 s on 16 vCPUs (Intel Xeon).", "Together these used 34 vCPU-minutes."]}}